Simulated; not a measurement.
{"formula": "Fr2NaLuBr6", "space_group": "Fm-3m", "property": "spin–orbit splittings at the band edges", "method": {"name": "r²SCAN with spin–orbit coupling", "program": "dft", "known_error": "In our tests on 11 semiconductors with no atom heavier than tellurium, r²SCAN's split-off energies were typically 5% under the measured ones (in Carrier and Wei, arXiv:cond-mat/0403409), while its gaps are usually too narrow, and its spin splittings have had only one test against measurement (Sakano et al., arXiv:1205.3005)."}, "notes": ["The bands, and so the gap, were made self-consistent with spin–orbit coupling, with no atom moved.", "The crystal has an inversion, which with time reversal keeps every level twofold, so no band's spins are split.", "The remaining notes are on the crystal's structure and ground state.", "Nearly all the compounds of Fr from which the hull is built are copies of like elements' compounds, so a missing competing phase is likelier than usual.", "The gap of a halide in r²SCAN+rVV10 is typically 25 to 35% too narrow, by our tests.", "With spin–orbit coupling a gap in r²SCAN+rVV10 is usually too narrow, so it needn't be nearer the real one than the gap without."], "structure": {"cell": {"a": 11.173}, "sites": [["Fr", "8c", 0.25, 0.25, 0.25], ["Na", "4a", 0, 0, 0], ["Lu", "4b", 0.5, 0.5, 0.5], ["Br", "24e", 0.2563, 0, 0]], "relaxed_in": "r²SCAN+rVV10", "starting_structure": "a guess, made by putting other elements into another crystal's structure, with its cell estimated from like compounds, by learned potentials and a fit to DFT's volumes"}, "values": {"r²SCAN_gap_without_the_coupling_eV": 5.07, "r²SCAN_gap_with_the_coupling_eV": 4.92, "valence_top_at": "Γ", "conduction_bottom_at": "Γ", "valence_spin_splitting_meV": 0, "valence_spin_splitting_coefficient_α_eV_Å": 0, "conduction_spin_splitting_meV": 0, "conduction_spin_splitting_coefficient_α_eV_Å": 0}, "ground_state": {"method": "r²SCAN+rVV10", "program": "dft", "energy_above_hull_meV_per_atom": 0, "magnetic_order": "none"}, "notes_on_the_results": {"notes": ["Without the coupling, the valence edge at Γ is a threefold level. With it, the second pair of levels there lies under 1 meV lower than the first, and the third 53 meV lower. The closest fit to one threefold level has a split-off energy of 53 meV. That doesn't count as a value, since without the coupling another level lies only 170 meV beyond it, and may be among those pairs.", "Without the coupling, the conduction edge at Γ is a threefold level. With it, the second pair of levels there lies under 1 meV higher than the first, and the third 144 meV higher. The closest fit to one threefold level has a split-off energy of 144 meV, with the reverse of the coupling's sign in p orbitals. That doesn't count as a value, since without the coupling another level lies only 84 meV beyond it, and may be among those pairs."]}, "run_times": {"this_property": ["r²SCAN single point, 2 runs (10 atoms): 10 s (3×3×3 k-mesh) and 10 s (5×5×5 k-mesh) on 4 vCPUs (Intel Xeon).", "r²SCAN single point with band energies, 2 runs (10 atoms, 3×3×3 k-mesh): 8 s (bands at 2 k-points) and 13 s (bands at 20 k-points) on 4 vCPUs (Intel Xeon).", "r²SCAN+SOC single point with band energies (10 atoms, 3×3×3 k-mesh, with a search for the band edges over many further k-points): 62 s on 16 vCPUs (Intel Xeon).", "Together these used 19 vCPU-minutes."]}}